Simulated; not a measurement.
{"fragment": "BHF2", "formula": "BHF2", "face": "Rh(100)", "about": "Part of a network of reactions for the thermal atomic layer deposition of Rh on itself. The slab was cut from the crystal at rev-vdW-DF2's lattice (a = 3.811 Å), and is 7.6 Å thick, with its lowest 60% of atoms held. In rev-vdW-DF2 its surface energy is 14% above that of the lowest face that was tried, (111). In rev-vdW-DF2's tests of this slab with Cl, CO and an adatom, a finer k-mesh than the energies' moved an energy of adsorption by up to 0.01 eV (0.6%), a wider cell (where the site was the same) by 0.007 eV (0.4%), and more held layers by 0.02 eV (1.1%), where the percentages are of those energies' mean size.", "method": "Plane-wave PAW DFT. rev-vdW-DF2 made the structures and vibrations, from starts that learned potentials proposed, and r²SCAN+rVV10, optB88-vdW and RPBE are single points on those structures. optB88-vdW is close kin to rev-vdW-DF2, so their agreement shows little, and RPBE has no dispersion, so it binds large fragments too weakly. A star marks what is adsorbed. Each fragment is alone in its cell on a clean face, where a film that grows is crowded and rough. Energies are electronic, with no zero-point energy unless they say so. The slab is Rh80, with its lowest 48 atoms held, in a cell of 1.16 nm² by 25 Å, with a dipole correction. Its k-mesh is 2×2 shifted for structures and 3×3 for energies, which are extrapolated from a Gaussian smearing of 0.2 eV. Each energy had a search for lower electronic states. rev-vdW-DF2's also tested for a magnet, and the other methods have spin only where it found one. Free molecules and solids were relaxed in rev-vdW-DF2 too, in cells and meshes of their own, and each method has one cutoff for them and the slab. Atoms count as bonded within 1.22 times the sum of their covalent radii plus 0.1 Å, and hollows of different stacking aren't told apart. Wavenumbers are with the slab held still, so by the reduced mass the stretch of a bond to one of its atoms is too low, by up to about half where that atom is much the lighter.", "search": "The learned potential PET-MAD relaxed 112 starts, which were made by docking it at random sites. It then tried 64 changes to the lowest. Another learned potential relaxed 144 more starts. DFT relaxed 6 of the proposed structures. Its state came from none of those searches' starts, but from a second search or a saddle's descent.", "known_errors": ["Against 9 binding energies of H, O and small molecules on Ru, Rh and Ir, derived from measurements, the mean absolute error was 0.33 eV (29% of the mean size) in rev-vdW-DF2, 0.49 (43%) in r²SCAN+rVV10, 0.33 (29%) in optB88-vdW and 0.29 (25%) in RPBE. In rev-vdW-DF2, all of them were too strong. RPBE's error is mostly that of NH₃ and two alkanes, which it binds too weakly or not at all. In rev-vdW-DF2, 7 differences between them of over 0.2 eV (0.61 on average) were 25% off, and 100% had the right sign. So rev-vdW-DF2 missed our pass mark (0.2 eV and 25%, with differences under 50% off and 85% right in sign). Trends between faces are barely tested. No measured case had a halogen, a precursor or a large ligand, or was on Mo or a compound.", "A random 75 early fragments were searched again, about three times as hard and from another seed. In rev-vdW-DF2 that found a state over 0.1 eV lower (3% of a mean formation energy) in 6 of them, by at most 0.8 eV. The larger ones among them had had about 50 to 65 starts on PET-MAD, where later ones have 112."], "first_starts_that_became_something_else_on_PET-MAD": {"BF2* + H*": 105}, "adsorption_energy_eV": {"reaction": "BHF2(g) → BHF2*", "rev-vdW-DF2": -0.1, "r²SCAN+rVV10": -0.14, "optB88-vdW": -0.14, "RPBE": 0.04, "range": "0.18 eV, 171% of their mean size (0.04 eV without RPBE)", "signs": "differ, but only by RPBE's"}, "formation_energy_eV": {"reaction": "2 HF(g) + BH3(g) → BHF2* + 2 H2(g)", "rev-vdW-DF2": -3.05, "r²SCAN+rVV10": -3.16, "optB88-vdW": -3.15, "RPBE": -2.68, "range": "0.48 eV, 16% of their mean size (0.11 eV without RPBE)", "signs": "agree"}, "desorption": {"about": "Whole, by detailed balance with an ideal gas, assuming that every collision sticks with no barrier, on 15 sites a nm². It may react sooner. The adsorbate's atoms vibrate harmonically on a rigid slab, with imaginary modes and those under 50 cm⁻¹ raised to that, which understates the entropy of what is loosely bound.", "°C": [200, 300, 400], "rev-vdW-DF2_zero_point_change_on_adsorbing_eV": 0.02, "free_energy_of_adsorption_at_10_Pa_eV": {"rev-vdW-DF2": [0.91, 1.11, 1.3], "r²SCAN+rVV10": [0.86, 1.06, 1.25], "optB88-vdW": [0.87, 1.06, 1.25]}, "log10_rate_constant_per_s": {"rev-vdW-DF2": [13.8, 13.8, 13.7], "r²SCAN+rVV10": [13.3, 13.3, 13.3], "optB88-vdW": [13.3, 13.3, 13.4], "range": [0.5, 0.5, 0.4]}, "unbound_at_this_structure_or_too_weakly_bound_for_a_rate_in": ["RPBE"]}, "in_rev-vdW-DF2": {"bonded": "no bond to the slab", "bonds_to_the_slab_Å": "none, and the nearest contact is 3.59 Å", "own_bonds_Å": {"F1–B2": 1.32, "B2–H3": 1.2, "B2–F4": 1.33}, "bader_charge_e": -0.02, "bader_charges_e": {"F1": -0.82, "B2": 2.21, "H3": -0.57, "F4": -0.84}, "work_function_eV": {"clean": 5.37, "with_it": 5.18}, "largest_move_of_a_slab_atom_Å": 0.0, "wavenumbers_cm-1": "18i 14i 8 15 41 46 521 886 1053 1132 1362 2628", "structure_Å": "F1 0.00 0.00 4.74; B2 -1.00 0.74 4.29; H3 -1.98 0.91 4.95; F4 -0.88 1.29 3.09"}, "doubts": ["Some of these results are doubtful; see the notes after them."], "notes_on_the_results": {"doubts": ["In DFT 5 of its 6 starts didn't stay whole, and the lowest of those became BF2* + H*, so this minimum may be a high and short-lived one, whose energy is no guide to how strongly the face binds it."]}, "run_times": ["a search for a fragment's poses with the learned potential PET-MAD (84 atoms): 714 s on 16 vCPUs (AMD EPYC).", "relaxations with a learned potential, and not DFT (84 atoms): 26 s on one shared H100.", "rev-vdW-DF2 relaxation of a slab, 7 runs (80 to 84 atoms): 56 to 648 s each on 16 vCPUs (AMD EPYC, Intel Xeon).", "rev-vdW-DF2 single point on a slab, with a search for lower electronic states, 3 runs (80 to 84 atoms): 36 to 509 s each on 16 vCPUs (AMD EPYC).", "r²SCAN+rVV10 single point on a slab, with a search for lower electronic states, 2 runs (80 to 84 atoms): 157 to 302 s each on 16 vCPUs (AMD EPYC).", "optB88-vdW single point on a slab, with a search for lower electronic states, 2 runs (80 to 84 atoms): 60 to 129 s each on 16 vCPUs (AMD EPYC, Intel Xeon).", "RPBE single point on a slab, with a search for lower electronic states, 2 runs (80 to 84 atoms): 141 to 153 s each on 16 vCPUs (Intel Xeon).", "rev-vdW-DF2 force constants of an adsorbate by finite differences in the DFT code (84 atoms): 833 s on 16 vCPUs (Intel Xeon)."]}